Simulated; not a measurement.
{"formula": "Ba7Pd(BO3)6", "space_group": "R-3", "property": "electronic permittivity and Born charges", "method": {"name": "HSE06 perturbation theory, with the ions held, on the structure from r²SCAN", "program": "dft", "known_error": "In our tests of HSE06 on 19 crystals without moments, the electronic permittivity was typically 2% from the measured one, and at worst 35% too low."}, "notes": ["The indices and the reflectance, at normal incidence, hold well below the gap and above the vibrations, and the polarisability is by Clausius and Mossotti's relation. A single permittivity is a mean over directions, and the single index and the reflectance follow from the mean electronic permittivity. The principal indices are listed lowest first, and the birefringence is their spread.", "Tensors have x along a and y in the plane of a and b, and a Born tensor is that of the atom at its site's listed position, with a row for each direction of the field. An element's sites are numbered in the structure's order.", "The structure's stability wasn't tested in HSE06.", "The remaining notes are on the crystal's structure and ground state.", "In our tests on compounds of Rh, Ir, Pd, Pt or Au with oxygen or a halogen, the gap in r²SCAN was typically 30 to 50% narrower than HSE06's, which may itself be too wide."], "values": {"electronic_permittivity": 3.47, "refractive_index": 1.86, "principal_refractive_indices": [1.85, 1.85, 1.886], "birefringence": 0.035, "reflectance_below_the_gap": 0.091, "electronic_polarisability_Å3_per_formula_unit": 50.7, "electronic_permittivity_tensor": [[3.42, 0, 0], [0, 3.42, 0], [0, 0, 3.56]], "born_charges_e": [{"site": "Ba1", "mean": 2.75, "tensor": [[2.34, -0.03, 0], [0.03, 2.34, 0], [0, 0, 3.55]]}, {"site": "Ba2", "mean": 2.74, "tensor": [[2.85, 0.51, 0.1], [0.41, 2.88, 0.05], [0.26, -0.35, 2.48]]}, {"site": "Pd", "mean": 2.91, "tensor": [[2.88, -0.38, 0], [0.38, 2.88, 0], [0, 0, 2.95]]}, {"site": "B", "mean": 2.13, "tensor": [[2.14, -0.68, 0.03], [-0.29, 1.22, -1.7], [-0.74, -0.6, 3.03]]}, {"site": "O1", "mean": -2.15, "tensor": [[-2.22, 0.5, -0.37], [0.69, -2.19, 0.9], [-0.37, 0.54, -2.05]]}, {"site": "O2", "mean": -1.69, "tensor": [[-1.12, 0.22, -0.32], [-0.19, -1.56, 1.15], [0.16, 0.73, -2.37]]}, {"site": "O3", "mean": -1.97, "tensor": [[-1.76, 0, 0.11], [-0.21, -1.98, -0.25], [-0.24, -0.32, -2.18]]}]}, "structure": {"cell": {"a": 13.068, "c": 9.537}, "sites": [["Ba", "3a", 0, 0, 0], ["Ba", "18f", 0.0365, 0.4678, 0.2994], ["Pd", "3b", 0, 0, 0.5], ["B", "18f", 0.057, 0.1881, 0.2545], ["O", "18f", 0.0096, 0.254, 0.2056], ["O", "18f", 0.0278, 0.1485, 0.3949], ["O", "18f", 0.0345, 0.866, 0.179]], "relaxed_in": "r²SCAN", "starting_structure": "a guess, made by putting other elements into another crystal's structure, and relaxing or resizing it with learned potentials"}, "ground_state": {"method": "r²SCAN", "program": "dft", "energy_above_hull_meV_per_atom": 0, "magnetic_order": "none"}, "run_times": {"this_property": ["HSE06 single point (32 atoms, 3×3×3 k-mesh): 28 s on 16 vCPUs (AMD EPYC).", "HSE06 DFPT permittivity and Born charges with their ground state (32 atoms, 3×3×3 k-mesh, further k-points of its own for the field's response): 1.7 min on 32 vCPUs (AMD EPYC).", "Together these used 61 vCPU-minutes."]}}